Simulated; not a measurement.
{"formula": "C20H20Cu5N6O14", "space_group": "P-1", "property": "band gap and magnetic moments under pressure", "method": {"name": "r²SCAN+rVV10, from cells of slightly less and more volume with the shape and atoms relaxed, at 0 K", "program": "dft", "known_error": "In our tests of r²SCAN on nine mostly stiff crystals without moments, the gap's dE/d ln V was on average 1.0 eV from the measured one and its dE/dP 7 meV per GPa, though a soft crystal's error per GPa can be many times that, and those tests say nothing of a magnet's slopes."}, "notes": ["Its molecules, chains or layers are only weakly bound to one another, so the modulus, and any slope per GPa, is rough.", "The remaining notes are on the crystal's structure and ground state.", "r²SCAN binds monovalent Cu in oxides too weakly against divalent Cu and the metal, by about 0.1 eV for each Cu atom in our test against measurement. So it makes Cu₂O unstable against CuO and Cu, though the real one is stable.", "Without a U, the gap in r²SCAN+rVV10 of a compound with moments on an open d shell can be several times too narrow.", "r²SCAN+rVV10 can choose the wrong magnetic order, or give one to a crystal that really has none."], "caution": "Some of these results are doubtful; see the notes after them.", "values": {"gap_slope_with_pressure_meV_per_GPa": -43.7, "gap_slope_with_log_volume_eV": 0.83, "least_direct_gap_slope_with_log_volume_eV": 0.96, "log_moment_slope_with_log_volume": 0.03, "hydrostatic_bulk_modulus_GPa": 19.1}, "structure": {"cell": {"a": 8.267, "b": 8.166, "c": 10.127, "alpha": 114.1, "beta": 94.03, "gamma": 94.68}, "sites": [["Cu", "1a", 0, 0, 0], ["Cu", "2i", 0.2121, 0.2581, 0.8753], ["Cu", "2i", 0.3837, 0.6535, 0.0124], ["C", "2i", 0.0093, 0.7132, 0.6637], ["C", "2i", 0.0336, 0.416, 0.284], ["C", "2i", 0.0978, 0.2607, 0.436], ["C", "2i", 0.095, 0.5398, 0.8027], ["C", "2i", 0.1888, 0.5166, 0.3282], ["C", "2i", 0.2481, 0.3664, 0.4854], ["C", "2i", 0.258, 0.6369, 0.2616], ["C", "2i", 0.2932, 0.493, 0.4314], ["C", "2i", 0.3372, 0.07, 0.1735], ["C", "2i", 0.4863, 0.1598, 0.1733], ["O", "2i", 0.0125, 0.1338, 0.8836], ["O", "2i", 0.0923, 0.3749, 0.7768], ["O", "2i", 0.1996, 0.6686, 0.8875], ["O", "2i", 0.2301, 0.5784, 0.1229], ["O", "2i", 0.3319, 0.0115, 0.6307], ["O", "2i", 0.3497, 0.7783, 0.341], ["O", "2i", 0.4268, 0.3656, 0.8708], ["N", "2i", 0.2336, 0.0811, 0.0698], ["N", "2i", 0.3146, 0.1709, 0.0081], ["N", "2i", 0.4671, 0.2207, 0.069], ["H", "2i", 0.0629, 0.1609, 0.477], ["H", "2i", 0.0724, 0.7883, 0.1051], ["H", "2i", 0.1291, 0.791, 0.6984], ["H", "2i", 0.321, 0.9222, 0.5296], ["H", "2i", 0.2992, 0.0037, 0.2409], ["H", "2i", 0.3307, 0.3477, 0.5649], ["H", "2i", 0.4111, 0.5744, 0.4677], ["H", "2i", 0.3987, 0.8202, 0.7622], ["H", "2i", 0.4447, 0.0651, 0.6478], ["H", "2i", 0.4492, 0.3354, 0.7718]], "relaxed_in": "r²SCAN+rVV10", "starting_structure": "a measured one from the Crystallography Open Database"}, "ground_state": {"method": "r²SCAN+rVV10", "program": "dft", "energy_above_hull_meV_per_atom": 230, "band_gap_eV": 1.43, "magnetic_order": "ferrimagnetic", "kind_of_order_is_decided_in_this_method": false}, "notes_on_the_results": {"notes": ["With 2% less and more volume (steps of 0.02 in ln V), and the shape and atoms relaxed, in the same magnetic order, the pressure changes by +0.42 and −0.34 GPa, which is a bulk modulus of 19.1 GPa. Each 1% of volume changes a by 0.24%, b by 0.58% and c by 0.22%, and the angles too.", "The r²SCAN+rVV10 gap changes by −18 meV when squeezed and by +16 meV when stretched, so dE/d ln V is 0.83 eV and dE/dP is −43.7 meV per GPa.", "The least direct gap changes by −19 meV when squeezed and by +19 meV when stretched, so its dE/d ln V is 0.96 eV and its dE/dP is −50.4 meV per GPa.", "The integral of the spin density's size, which is 0.08 μB per atom, changes by −0.07% when squeezed and by +0.06% when stretched, so d ln m/d ln V is 0.03. The net moment doesn't change.", "A slope of under 1 eV in the volume is within the method's error, so even its sign is unsure.", "The remaining notes are on the crystal's structure and ground state.", "The magnetic order is undecided, since the lowest states are too close to rank with confidence."]}, "run_times": {"this_property": ["r²SCAN+rVV10 relaxation in a fixed cell, 11 runs (65 atoms, 75 k-points, spin-polarised): from 64 s (1 step) to 6.7 min (9 steps) on 16 vCPUs (AMD EPYC), summing to 41 min.", "r²SCAN+rVV10 single point with band energies, 3 runs (65 atoms, 75 k-points, bands at 65 k-points, spin-polarised): 78 s to 2.2 min each on 16 vCPUs (AMD EPYC), summing to 5.1 min.", "Together these used 12 vCPU-hours."]}}